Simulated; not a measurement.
{"formula": "NaAg3HfSe4", "space_group": "P-43m", "property": "effective masses", "method": {"name": "r²SCAN+rVV10 without spin–orbit coupling or phonons, as the bare bands' conductivity masses, averaged over each edge's carriers at 300 K", "program": "The DFT code and BoltzTraP2 26.3.1", "known_error": "In our tests against HSE06 with spin–orbit coupling, r²SCAN's mean masses were 8% off for the electrons of 12 semiconductors and 13% off for the holes of nine, which were mostly too light."}, "notes": ["The distance to the next band is the least at one k-point, among the states within 0.1 eV of the edge.", "Spin–orbit coupling splits a degenerate valence top, and in our tests on nine cubic crystals made the holes' density-of-states mass 1.8 times lighter.", "The remaining notes are on the crystal's structure and ground state.", "r²SCAN+rVV10 puts Cu's and Ag's filled d levels too high, so such a compound's gap is typically 0.6 to 1.1 eV too narrow, and can close."], "structure": {"cell": {"a": 6.258}, "sites": [["Na", "1a", 0, 0, 0], ["Ag", "3c", 0, 0.5, 0.5], ["Hf", "1b", 0.5, 0.5, 0.5], ["Se", "4e", 0.2659, 0.2659, 0.2659]], "relaxed_in": "r²SCAN+rVV10", "starting_structure": "a calculated one from the Open Quantum Materials Database"}, "values": {"electron_mass_mₑ": 0.3, "electron_density_of_states_mass_mₑ": 0.29, "effective_density_of_conduction_states_at_300_K_per_cm3": 3.8e+18, "conduction_bottom_at": "Γ", "distance_to_the_next_conduction_band_eV": 1.1, "hole_mass_mₑ": 0.78, "hole_density_of_states_mass_mₑ": 1.9, "effective_density_of_valence_states_at_300_K_per_cm3": 6.3e+19, "valence_top_at": "R", "distance_to_the_next_valence_band_eV": 0.0}, "ground_state": {"method": "r²SCAN+rVV10", "program": "dft", "energy_above_hull_meV_per_atom": 71, "magnetic_order": "none"}, "notes_on_the_results": {"notes": ["Three bands meet at the valence top, to within 5 meV."]}, "run_times": {"this_property": ["r²SCAN+rVV10 single point with band energies, 2 runs (9 atoms, 54 k-points): 11 s (bands at 19 k-points) and 25 s (bands at 56 k-points) on 4 vCPUs (AMD EPYC).", "r²SCAN+rVV10 single point with band energies, 4 runs (9 atoms, 54 k-points): from 12 s (bands at 109 k-points) to 38 s (bands at 320 k-points) on 16 vCPUs (AMD EPYC), summing to 88 s.", "BoltzTraP2, band interpolation and Boltzmann transport (9 atoms, 4 bands, 238 irreducible k-points): 6 s on 4 vCPUs (Intel Xeon).", "Together these used 26 vCPU-minutes."]}}